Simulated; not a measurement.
{"formula": "MnCoNi2", "space_group": "P4/mmm", "property": "magnetic ground state among collinear orders", "method": {"name": "r²SCAN", "program": "dft", "known_error": "On metals of V to Ni other than oxides and halides in our tests, it told rightly whether a magnet has a net moment or is an antiferromagnet in 82 of 96, made strong magnets' net moments 14% too large on average, and gave moments to 13 of 22 that have no magnetic order. Its competing phases and elements may have used any of our builds. Put on one zero, their energies agreed within 0.13 meV per atom in nine of ten, but about one magnetic run in fifty ended in another state."}, "notes": ["The moments are spins alone, and a site's is that within a sphere whose radius is about 0.4 of its atom's shortest bond.", "Moments that are too large can reverse the polarisation's sign, as they do in iron.", "r²SCAN puts the magnetic metals Cr, Fe and Co too low in energy beside many of their compounds, so one that has been made can seem unstable, most of all where that element is among its competing phases.", "In our tests r²SCAN made most magnetic metals' net moments too large, a few by over half. A weak moment can be several times too large, and even a large one may not be real."], "caution": "Some of these results are doubtful; see the notes after them.", "structure": {"cell": {"a": 3.628, "c": 3.469}, "sites": [["Mn", "1a", 0, 0, 0], ["Co", "1c", 0.5, 0.5, 0], ["Ni", "2e", 0, 0.5, 0.5]], "relaxed_in": "r²SCAN", "starting_structure": "a calculated one from the Alexandria database"}, "values": {"magnetic_order": "ferromagnetic", "kind_of_order_is_decided_in_this_method": true, "net_moment_μB_per_formula_unit": 6.88, "magnetisation_T": 1.76, "site_moments_μB": {"Mn": 3.54, "Co": 2.02, "Ni": 0.77}, "spin_polarisation_at_fermi_level_percent": -39, "list_of_orders": [{"order": "parallel spins", "energy_meV_per_magnetic_atom": 0}, {"order": "spins opposed in none of the Co–Mn pairs at 2.56 Å, half of the Mn–Mn pairs at 3.47 Å and none at 3.63 Å", "energy_meV_per_magnetic_atom": 60}, {"order": "Co opposed to Mn (spins opposed in all of the Co–Mn pairs at 2.56 Å, none of the Mn–Mn pairs at 3.47 Å and none at 3.63 Å)", "energy_meV_per_magnetic_atom": 94}]}, "ground_state": {"method": "r²SCAN", "program": "dft", "energy_above_hull_meV_per_atom": 51}, "notes_on_the_results": {"notes": ["By their coarse meshes of k-points, the list's energies can be several meV off.", "The polarisation is averaged over about 0.1 eV, and is negative since it favours the minority spin.", "This is the lowest state found from 11 collinear starts. The list's distances and energies, per Mn or Co or Ni atom, are from rougher runs with fewer k-points, on the structure relaxed from parallel spins. With the two compared states relaxed and with the full k-points, the best other state of short period, with Co opposed to Mn, lies 90 meV per Mn or Co or Ni atom higher. An order that turns over less often, as with two layers up and two down, or unevenly, as with one spin in four, lies closer to parallel spins, at +60 meV per Mn or Co or Ni atom in the rougher runs, but isn't counted as the best other state. The list leaves out further states, from +107 up."]}}